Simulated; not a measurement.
{"formula": "Bi2Mo3O12", "space_group": "P2_1/c", "property": "the gap and the moments in a hybrid functional", "method": {"name": "a hybrid functional, starting from the crystal as relaxed in r²SCAN", "program": "dft", "settings": {"hybrid": "PBE0"}, "run_in": "PBE0", "as_run": ["The DFT code calculated the crystal as relaxed in r²SCAN, with no atom moved, in PBE0, which has 25% exact exchange at every range, with the rest of exchange and correlation from PBE."], "in_general": "Bands and any moments are made self-consistent in the hybrid from the ground state's magnetic order, with atoms held and without spin–orbit coupling. The less a crystal screens, the more exact exchange it needs. In our tests against 125 nonmagnetic solids' measured gaps, HSE06 was mostly nearer where PBE0 gave under 5 eV, which averaged 0.5 too wide. PBE0 was nearer above. Beyond 6.5 eV both fell short. The DFT code gives the levels and the moments, and our own scripts find the band edges among them.", "caveats": ["Spin–orbit coupling, which is left out, may narrow this gap. In our tests on 266 insulators with bismuth, pooled over methods from PBE and r²SCAN to hybrids and G₀W₀, it took 0.45 eV off the gap in the median, and up to 1.7."]}, "notes": ["The DFT code calculated the crystal as relaxed in r²SCAN, with no atom moved, in PBE0, which has 25% exact exchange at every range, with the rest of exchange and correlation from PBE."], "values": {"band_gap_by_PBE0_in_eV": 4.4}, "structure": {"cell": {"a": 7.709, "b": 11.463, "c": 11.951, "beta": 114.61}, "sites": [["Bi", "4e", 0.09, 0.1294, 0.4181], ["Bi", "4e", 0.2634, 0.6329, 0.7562], ["Mo", "4e", 0.0435, 0.6139, 0.4191], ["Mo", "4e", 0.2601, 0.1321, 0.8006], ["Mo", "4e", 0.4241, 0.6501, 0.1073], ["O", "4e", 0.0444, 0.2087, 0.8007], ["O", "4e", 0.0606, 0.0542, 0.2394], ["O", "4e", 0.1276, 0.2108, 0.0783], ["O", "4e", 0.1345, 0.5493, 0.5777], ["O", "4e", 0.1564, 0.0584, 0.6603], ["O", "4e", 0.2219, 0.6962, 0.1489], ["O", "4e", 0.2319, 0.7043, 0.4328], ["O", "4e", 0.2962, 0.5606, 0.9791], ["O", "4e", 0.3035, 0.0289, 0.9111], ["O", "4e", 0.3754, 0.2069, 0.4284], ["O", "4e", 0.4568, 0.0503, 0.2799], ["O", "4e", 0.4881, 0.185, 0.7973]], "relaxed_in": "r²SCAN", "starting_structure": "a calculated one from the Materials Project"}, "notes_on_the_results": {"notes": ["Band gap (PBE0): 4.40 eV, indirect, from a point near k = (0.17, 0, 0.33) to a point near k = (0.03, 0, 0.11). At their nearest, the two edges' k-points lie 0.21 Å⁻¹ apart. The least direct gap is 4.43 eV, at a point near k = (0.12, 0.06, 0.3). Spin–orbit coupling, which is left out, may narrow this gap. In our tests on 266 insulators with bismuth, pooled over methods from PBE and r²SCAN to hybrids and G₀W₀, it took 0.45 eV off the gap in the median, and up to 1.7. r²SCAN's own gap is 2.90 eV, and its least direct gap is 2.94 eV. Here k is in the reciprocal axes of the conventional cell."]}, "run_times": {"this_calculation": ["PBE0 single point with band energies (68 atoms, 6 k-points, bands at 9 k-points): 97 s on 32 vCPUs (AMD EPYC)."]}}